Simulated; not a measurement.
{"formula": "Nb3RhN", "space_group": "Cmcm", "property": "plasma frequency and Fermi velocity", "method": {"name": "r²SCAN", "program": "The DFT code and BoltzTraP2 26.3.1", "known_error": "In our tests on 28 metals, its plasma frequencies missed the measured ones by 13% in the median and were mostly too high, most of all in the magnets Fe and FeSn, at 1.7 and 2.6 times the measured."}, "notes": ["BoltzTraP2 interpolated the bands from 1712 irreducible k-points. The sums over the Fermi surface are at 300 K, without spin–orbit coupling. The plasma frequency is Drude's, unscreened. All electrons are taken to have one mean free path λ, which isn't calculated. Correlations that make electrons heavier are left out."], "structure": {"cell": {"a": 3.105, "b": 10.936, "c": 8.601}, "sites": [["Nb", "4c", 0, 0.0407, 0.25], ["Nb", "8f", 0, 0.3702, 0.0476], ["Rh", "4c", 0, 0.7468, 0.25], ["N", "4a", 0, 0, 0]], "relaxed_in": "r²SCAN", "starting_structure": "a calculated one from the Alexandria database"}, "values": {"plasma_frequency_eV": 3.6, "rms_fermi_velocity_1e5_m_per_s": 3.09, "resistivity_times_mean_free_path_1e-16_ohm_m2": 12.6, "lowest_plasma_frequency_eV": 3.16, "highest_plasma_frequency_eV": 4.22, "resistivity_times_mean_free_path_along_best_axis_1e-16_ohm_m2": 9.86, "resistivity_times_mean_free_path_along_worst_axis_1e-16_ohm_m2": 14.9}, "ground_state": {"method": "r²SCAN", "program": "dft", "energy_above_hull_meV_per_atom": 74, "magnetic_order": "none"}, "notes_on_the_results": {"notes": ["The plasma frequency is 4.22 eV along a, 3.32 along b and 3.16 along c, with a root mean square of 3.60. On their own k-mesh, these sums have 0.76 states per eV and atom at the Fermi level.", "The resistivity times λ is 9.86 × 10⁻¹⁶ Ω m² along a, 14.3 along b and 14.9 along c, with a harmonic mean of 12.6."]}, "run_times": {"this_property": ["r²SCAN single point with band energies, 8 runs (10 atoms, 324 k-points): from 8 s (bands at 114 k-points) to 19 s (bands at 856 k-points) on 16 vCPUs, summing to 1.8 min.", "BoltzTraP2, band interpolation and Boltzmann transport, 4 runs (10 atoms): from 4 s (8 bands, 114 irreducible k-points) to 20 s (10 bands, 1,712 irreducible k-points) on 4 vCPUs (AMD EPYC), summing to 34 s.", "Together these used 32 vCPU-minutes."]}}